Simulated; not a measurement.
{"formula": "CuAs2F8", "space_group": "C2/m", "property": "band gap and magnetic moments under pressure", "method": {"name": "r²SCAN+rVV10, from cells of slightly less and more volume with the shape and atoms relaxed, at 0 K", "program": "dft", "known_error": "In our tests of r²SCAN on nine mostly stiff crystals without moments, the gap's dE/d ln V was on average 1.0 eV from the measured one and its dE/dP 7 meV per GPa, though a soft crystal's error per GPa can be many times that, and those tests say nothing of a magnet's slopes."}, "notes": ["Its molecules, chains or layers are only weakly bound to one another, so the modulus, and any slope per GPa, is rough.", "The remaining notes are on the crystal's structure and ground state.", "Without a U, the gap in r²SCAN+rVV10 of a compound with moments on an open d shell can be several times too narrow.", "r²SCAN+rVV10 can choose the wrong magnetic order, or give one to a crystal that really has none."], "caution": "Some of these results are doubtful; see the notes after them.", "structure": {"cell": {"a": 9.407, "b": 7.562, "c": 4.753, "beta": 101.52}, "sites": [["Cu", "2a", 0, 0, 0], ["As", "4i", 0.2858, 0, 0.4839], ["F", "4i", 0.1149, 0, 0.7393], ["F", "4i", 0.393, 0, 0.218], ["F", "8j", 0.1668, 0.1618, 0.2824]], "relaxed_in": "r²SCAN+rVV10", "starting_structure": "a calculated one from the Alexandria database"}, "values": {"gap_slope_with_pressure_meV_per_GPa": -39.4, "gap_slope_with_log_volume_eV": 0.54, "least_direct_gap_slope_with_log_volume_eV": 0.61, "log_moment_slope_with_log_volume": -0.01, "hydrostatic_bulk_modulus_GPa": 13.7}, "ground_state": {"method": "r²SCAN+rVV10", "program": "dft", "energy_above_hull_meV_per_atom": 120, "band_gap_eV": 1.94, "magnetic_order": "antiferromagnetic"}, "notes_on_the_results": {"notes": ["With 2% less and more volume (steps of 0.02 in ln V), and the shape and atoms relaxed, in the same magnetic order, the pressure changes by +0.29 and −0.25 GPa, which is a bulk modulus of 13.7 GPa. Each 1% of volume changes a by 0.24%, b by 0.54% and c by 0.26%, and the angles too.", "The r²SCAN+rVV10 gap changes by −11 meV when squeezed and by +11 meV when stretched, so dE/d ln V is 0.54 eV and dE/dP is −39.4 meV per GPa.", "The least direct gap changes by −12 meV when squeezed and by +12 meV when stretched, so its dE/d ln V is 0.61 eV and its dE/dP is −44.3 meV per GPa.", "The integral of the spin density's size, which is 0.09 μB per atom, changes by +0.01% when squeezed and by −0.01% when stretched, so d ln m/d ln V is −0.01.", "In this method a strain lowers the structure's energy, so it is mechanically unstable, and these results are for it with its symmetry kept.", "A slope of under 1 eV in the volume is within the method's error, so even its sign is unsure."]}, "run_times": {"this_property": ["r²SCAN+rVV10 relaxation in a fixed cell, 7 runs (22 atoms, 120 k-points, spin-polarised): from 22 s (2 steps) to 88 s (6 steps) on 16 vCPUs (Intel Xeon), summing to 5.8 min.", "r²SCAN+rVV10 single point with band energies, 3 runs (22 atoms, 120 k-points, bands at 55 k-points, spin-polarised): 32 to 46 s each on 16 vCPUs (Intel Xeon), summing to 2.0 min.", "Together these used 2.1 vCPU-hours."]}}